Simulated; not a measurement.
{"formula": "AgAu7In2Bi2", "space_group": "C2/m", "property": "orbital make-up of the electronic states", "method": {"name": "r²SCAN, with Löwdin's projections of the states", "program": "our DFT code", "known_error": "In our tests on 61 crystals, our DFT code and VASP agreed within 0.05 eV on a centre and 1 point on a share nine times in ten, but another choice of orbitals often changes a share by 10 to 60% of itself, and typically moves a centre by 0.1 eV, or by 0.3 for an early metal's d and 0.7 for a metal's p."}, "notes": ["Our DFT code projects the states on free atoms' orbitals, made orthogonal by Löwdin's method, and our own script averages over energy, so counts and shares are approximate.", "A shell's centre is the mean energy of the middle 80% of its filled states, over all its element's atoms, and its marks are the means around their 10% and 90% points. Its count includes its share of the bonds, so a formally empty shell has one too.", "Energies are from the Fermi level, and states are counted down to −12 eV, or −17 for In 5s, In 5p, Bi 6s and Bi 6p. A shell may have gaps between its marks, so its centre is a mean and needn't be a level. Weight in a distant band can pull a mark far out, and the centre too.", "Densities of states are of both spins, and are converged to about 5%, except beside narrow peaks and in dips. Those at the Fermi level are averaged over about 0.1 eV, so beside a steep edge they take in its tail.", "The rest of the states lies in shells that aren't named, such as most elements' outer s, or in no orbital, as between the atoms. Most metals' empty p shells aren't projected on, so their neighbours' counts and shares take in part of that weight.", "These states are calculated without spin–orbit coupling, which would split Au 5d, Bi 6p and In 5p."], "values": {"filled_shells": {"Ag 4d": {"electrons_per_atom": 9.9, "centre_eV": -4.53, "lower_mark_eV": -6.2, "upper_mark_eV": -2.9}, "Au 5d": {"electrons_per_atom": 9.7, "centre_eV": -4.59, "lower_mark_eV": -6.1, "upper_mark_eV": -2.9}, "In 5s": {"electrons_per_atom": 1.4, "centre_eV": -5.49, "lower_mark_eV": -8.1, "upper_mark_eV": -1.1}, "In 5p": {"electrons_per_atom": 2.0, "centre_eV": -3.44, "lower_mark_eV": null, "upper_mark_eV": -0.5}, "Bi 6s": {"electrons_per_atom": 1.9, "centre_eV": -10.93, "lower_mark_eV": -12.3, "upper_mark_eV": -4.2}, "Bi 6p": {"electrons_per_atom": 3.2, "centre_eV": -3.16, "lower_mark_eV": -6.4, "upper_mark_eV": -0.5}}, "states_at_the_fermi_level_per_eV_per_atom": 0.38, "mean_states_per_eV_per_atom_in_ranges_from_the_fermi_level": {"−1.5 to 0 eV": 0.36, "−0.3 to 0 eV": 0.39, "0 to 0.3 eV": 0.38, "0 to 1.5 eV": 0.37}, "shares_at_the_fermi_level_percent": {"Bi 6p": 30, "In 5p": 20, "Au 5d": 15, "In 5s": 5, "Bi 6s": 1, "Ag 4d": 1, "the rest": 28}, "states_at_the_fermi_level_per_eV_per_atom_of_its_element": {"Ag 4d": 0.043, "Au 5d": 0.098, "In 5s": 0.12, "In 5p": 0.45, "Bi 6s": 0.024, "Bi 6p": 0.68}}, "structure": {"cell": {"a": 5.866, "b": 5.863, "c": 15.5, "beta": 93.83}, "sites": [["Ag", "2a", 0, 0, 0], ["Au", "2b", 0, 0.5, 0], ["Au", "4i", 0.3475, 0, 0.5712], ["Au", "8j", 0.2249, 0.2505, 0.8657], ["In", "4i", 0.4513, 0, 0.7441], ["Bi", "4i", 0.1377, 0, 0.3991]], "relaxed_in": "r²SCAN", "starting_structure": "a calculated one from the Alexandria database"}, "ground_state": {"method": "r²SCAN", "program": "our DFT code", "energy_above_hull_meV_per_atom": 84, "magnetic_order": "none"}, "notes_on_the_results": {"notes": ["Part of In 5p lies far down, among the s bands, which pull its lower mark down to −8.0 eV, so that isn't given as a value.", "Within 1.5 eV of the Fermi level the density of states, per eV and atom and averaged over about 0.1 eV, is highest (0.41) at +0.30 eV. Within 1.5 eV of the Fermi level it is lowest (0.29) at −1.45 eV."]}, "run_times": {"this_property": ["Our DFT code, r²SCAN single point with density of states (12 atoms, 243 k-points, 1,280-point k-mesh for the density of states): 39 s on 16 vCPUs (AMD EPYC)."]}}